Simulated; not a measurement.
{"formula": "Tb(OH)3", "space_group": "P6_3/m", "property": "phonon spectrum", "method": {"name": "harmonic phonons by finite displacements in r²SCAN", "program": "Our DFT code for the forces and phonopy 4.13 for the interpolation, with our own scripts for the force constants and sums", "known_error": "In our tests of r²SCAN on insulators without moments, the highest optical frequency at Γ, without any longitudinal shift, was typically 1.3% from the measured one (91 crystals) and the entropy at 298 K 1.2% (62), with nine in ten within about 6 and 4%, but one soft polar mode was 30% too low."}, "notes": ["The force constants are from frozen waves at 6 distinct wavevectors, on a superlattice that is at least 12 Å across.", "The LO–TO splitting is from Born charges and ε∞ found by perturbation theory in our DFT code with r²SCAN.", "The optical frequencies at Γ are without the shift of the longitudinal modes.", "The sums over the modes are given whether or not the crystal survives to each temperature, and leave out anharmonicity and thermal expansion.", "The sums also lack the part of the 4f electrons that are held in the core.", "An instability between the calculated wavevectors could be missed, as could a weak one to a uniform strain.", "The Debye temperature is that of a Debye spectrum with the same mean frequency, and can lie far from the usual one, which rests on the sound waves.", "The dispersion's lines are in the reciprocal axes of the conventional cell, and run from Γ up to the wave that doubles the primitive cell. A point with * is interpolated, which is least sure for the lowest branches, and can make a real mode imaginary. At ζ = 0 the longitudinal modes have their shift for that direction.", "Our tests of these vibrations against measurement had no crystal with a partly filled 4f shell in the core.", "The remaining notes are on the crystal's structure and ground state.", "Tb is calculated as trivalent, with its 4f electrons held in the core, so their moment and levels are left out. Its PAW file is pslibrary's, regenerated with an added f projector that was set by agreement with VASP.", "Tb's filled 4f level can really lie above the anions' bands, and narrow the gap greatly.", "The gap in r²SCAN is usually too narrow, unless a real 4f level lies inside it."], "values": {"has_imaginary_modes": false, "highest_frequency_cm-1": 3804, "optical_frequencies_at_gamma_cm-1": [117, 138, 138, 143, 206, 239, 239, 279, 279, 287, 287, 290, 290, 296, 324, 343, 355, 355, 397, 397, 413, 469, 469, 476, 630, 630, 693, 708, 708, 733, 738, 738, 776, 3789, 3798, 3798, 3798, 3798, 3799], "highest_longitudinal_frequency_at_gamma_cm-1": 3804, "frequencies_at_zone_boundary_cm-1": {"M": [50, 58, 96, 98, 112, 136, 137, 223, 232, 239, 244, 278, 287, 307, 320, 320, 323, 343, 367, 370, 377, 389, 404, 419, 440, 450, 450, 641, 661, 681, 694, 726, 748, 760, 766, 773, 3790, 3796, 3799, 3800, 3800, 3802], "L": [99, 99, 104, 104, 184, 184, 205, 205, 212, 212, 254, 254, 264, 264, 315, 315, 333, 333, 358, 358, 372, 372, 421, 421, 527, 527, 543, 543, 611, 611, 752, 752, 767, 767, 825, 825, 3792, 3792, 3796, 3796, 3796, 3796], "A": [104, 104, 104, 104, 185, 185, 226, 226, 226, 226, 261, 261, 288, 288, 288, 288, 329, 329, 362, 362, 362, 362, 412, 412, 554, 554, 554, 554, 607, 607, 769, 769, 769, 769, 791, 791, 3792, 3792, 3797, 3797, 3797, 3797]}, "dispersion_cm-1": {"(ζ, 0, 0)": {"ζ = 0": [0, 0, 0, 117, 138, 138, 143, 206, 239, 239, 279, 287, 287, 290, 290, 296, 324, 336, 343, 355, 397, 397, 413, 415, 469, 469, 476, 630, 630, 693, 708, 733, 738, 738, 773, 776, 3789, 3798, 3798, 3798, 3799, 3804], "ζ = 1/4*": [34, 36, 66, 110, 123, 137, 139, 208, 235, 239, 270, 285, 288, 299, 306, 309, 322, 339, 339, 364, 386, 396, 414, 425, 445, 459, 468, 636, 645, 686, 697, 732, 746, 752, 769, 773, 3789, 3797, 3798, 3799, 3800, 3803], "ζ = 1/2": [50, 58, 96, 98, 112, 136, 137, 223, 232, 239, 244, 278, 287, 307, 320, 320, 323, 343, 367, 370, 377, 389, 404, 419, 440, 450, 450, 641, 661, 681, 694, 726, 748, 760, 766, 773, 3790, 3796, 3799, 3800, 3800, 3802]}, "(ζ, ζ, 0)": {"ζ = 0": [0, 0, 0, 117, 138, 138, 143, 206, 239, 239, 279, 287, 287, 290, 290, 296, 324, 336, 343, 355, 397, 397, 413, 415, 469, 469, 476, 630, 630, 693, 708, 733, 738, 738, 773, 776, 3789, 3798, 3798, 3798, 3799, 3804], "ζ = 1/3*": [79, 79, 84, 93, 93, 135, 140, 235, 235, 246, 246, 259, 287, 302, 314, 314, 340, 340, 375, 375, 379, 382, 421, 421, 430, 438, 438, 654, 654, 685, 685, 741, 753, 753, 757, 771, 3790, 3798, 3799, 3799, 3801, 3801], "ζ = 1/2": [50, 58, 96, 98, 112, 136, 137, 223, 232, 239, 244, 278, 287, 307, 320, 320, 323, 343, 367, 370, 377, 389, 404, 419, 440, 450, 450, 641, 661, 681, 694, 726, 748, 760, 766, 773, 3790, 3796, 3799, 3800, 3800, 3802]}, "(0, 0, ζ)": {"ζ = 0": [0, 0, 0, 117, 138, 138, 206, 239, 239, 279, 279, 287, 287, 290, 290, 295, 324, 343, 355, 355, 397, 397, 413, 469, 469, 476, 596, 630, 630, 693, 708, 708, 733, 738, 738, 776, 3789, 3798, 3798, 3798, 3798, 3799], "ζ = 1/4": [50, 50, 123, 132, 132, 158, 208, 208, 226, 256, 256, 276, 276, 281, 310, 310, 332, 341, 360, 360, 378, 378, 389, 459, 510, 510, 595, 595, 596, 652, 734, 734, 756, 762, 762, 794, 3790, 3796, 3797, 3797, 3798, 3798], "ζ = 1/2": [104, 104, 104, 104, 185, 185, 226, 226, 226, 226, 261, 261, 288, 288, 288, 288, 329, 329, 362, 362, 362, 362, 412, 412, 554, 554, 554, 554, 607, 607, 769, 769, 769, 769, 791, 791, 3792, 3792, 3797, 3797, 3797, 3797]}}, "density_of_states": {"bin_width_cm-1": 200, "percent_of_modes": [16, 37, 14, 17, 2, 0, 0, 0, 0, 0, 0, 0, 0, 0, 0, 0, 0, 0, 13, 1]}, "mean_frequency_cm-1": 879, "mean_frequency_by_element_cm-1": {"Tb": 136, "O": 397, "H": 1609}, "debye_temperature_of_the_mean_frequency_K": 1687, "widest_gap_cm-1": 2957, "branch_groups": [{"branches": 36, "range_cm-1": [0, 832], "kinetic_energy_percent": {"O": 49, "H": 34, "Tb": 17}}, {"branches": 6, "range_cm-1": [3789, 3804], "kinetic_energy_percent": {"H": 94}}], "zero_point_energy_meV_per_atom": 163.5, "vibrational_free_energy_meV_per_atom": {"50 K": 163, "100 K": 162, "200 K": 155, "298 K": 143, "600 K": 74, "1000 K": -64}, "vibrational_entropy_J_per_K_mol_atoms": {"50 K": 1.0, "100 K": 3.5, "200 K": 9.7, "298 K": 15.2, "600 K": 27.7, "1000 K": 38.1}, "isochoric_heat_capacity_J_per_K_mol_atoms": {"50 K": 2.0, "100 K": 5.8, "200 K": 12.1, "298 K": 15.6, "600 K": 19.6, "1000 K": 21.1}, "isochoric_specific_heat_at_298_K_J_per_g_K": 0.521, "mean_on_site_force_constant_N_per_m": {"Tb": 244, "O": 375, "H": 285}, "rms_displacement_along_one_axis_at_298_K_Å": {"Tb": 0.075, "O": 0.095, "H": 0.187}, "rms_displacement_along_one_axis_at_0_K_Å": {"Tb": 0.032, "O": 0.061, "H": 0.153}, "rms_displacement_by_axis_at_298_K_Å": {"Tb": {"c": 0.065, "perpendicular to c": 0.079}, "O": {"c": 0.098, "perpendicular to c": 0.093}, "H": {"c": 0.239, "perpendicular to c": 0.155}}}, "measured": ["The measured standard entropy is 18.34 J/(K·mol of atoms), at 298.15 K (quoted by Pan and Zhu, arXiv:2405.03515, 2024).", "A measured entropy includes any share of the spins and of the conduction electrons, and what expansion adds, which a value at a fixed volume leaves out.", "Measured: standard entropy 128.4 J/(mol K) (298 K).", "Measured: standard entropy 128.37 J/(mol K) (hexagonal, 298 K).", "Measured: standard entropy 128.4 J/(mol K) (298.15 K, low-temperature calorimetry)."], "structure": {"cell": {"a": 6.28, "c": 3.556}, "sites": [["Tb", "2c", "1/3", "2/3", 0.25], ["O", "6h", 0.3951, 0.0834, 0.25], ["H", "6h", 0.2761, 0.1373, 0.25]], "relaxed_in": "r²SCAN", "starting_structure": "a measured one from the Crystallography Open Database"}, "ground_state": {"method": "r²SCAN", "program": "our DFT code", "energy_above_hull_meV_per_atom": 0, "magnetic_order_without_4f_moments": "none"}, "notes_on_the_results": {"notes": ["The zone's boundary is listed only where a wave doubles the cell. The softest mode there has 77% of its kinetic energy on Tb and 22% on O, and moves the atoms mostly perpendicular to c. O moves furthest.", "The remaining notes are on the crystal's structure and ground state.", "Only estimates put some other structures of this formula higher, so one may still be lower. They rest partly on stored DFT results in VASP's r²SCAN, shifted by a fit to the scale of our DFT code's r²SCAN, and partly on a structure that a learned potential relaxed, and DFT didn't."]}, "run_times": {"this_property": ["Our DFT code, r²SCAN single point, 11 runs (14 atoms, 128 k-points): 9 to 18 s each on 4 vCPUs (AMD EPYC), summing to 2.8 min.", "Our DFT code, r²SCAN single point, 44 runs: from 9 s (28 atoms, 64 k-points) to 37 s (56 atoms, 32 k-points) on 16 vCPUs (AMD EPYC), summing to 12 min.", "Our DFT code, r²SCAN DFPT permittivity and Born charges with their ground state (14 atoms, 112 k-points): 26 s on 16 vCPUs (AMD EPYC).", "phonopy, phonon spectrum and thermal properties from given force constants (14 atoms): 6 s on 4 vCPUs (AMD EPYC).", "phonopy, phonon density of states from given force constants (14 atoms): 4 s on 4 vCPUs (AMD EPYC).", "phonopy, phonon dispersion from given force constants (14 atoms): 2 s on 4 vCPUs (AMD EPYC).", "Together these used 3.4 vCPU-hours."]}}